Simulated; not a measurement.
{"formula": "ZnAl2SeS3", "space_group": "P1", "property": "lattice thermal conductivity", "of": {"temperature_K": 600}, "method": {"name": "the phonons' Boltzmann equation with three-phonon, four-phonon and isotope scattering, and wave-like tunnelling between branches, on forces from r²SCAN", "program": "The DFT code, phono3py 4.13 and FourPhonon 1.3, with our own scripts for the force constants", "known_error": "In our test of r²SCAN near 300 K on 44 crystals that are bonded in three dimensions, it lay typically 13% above single crystals' measured values and 50% above polycrystals', and one in ten was off by a factor of 2."}, "notes": ["Se and S are ordered here on sites with like surroundings, over which a real sample may mix them at random. The conductivity is the ordered model's. Scattering by disorder is left out, so the disordered alloy's may be several times lower, above all where it mixes unlike masses.", "The conductivity is a mean over directions, for the perfect lattice as it is at 0 K, whether or not that survives to this temperature.", "The force constants were fitted to the forces in 296 randomly displaced supercells, with Born charges found by perturbation theory with r²SCAN.", "The strongest bonds set the cubic forces' share, which says little of a loosely held atom.", "The carriers' medians are weighted by the heat that each mode carries, and that of the free path needn't be the product of the other two. These medians follow whichever modes still carry the heat, so more scattering can raise them.", "Branches are counted from the lowest at each wavevector.", "The phonons' mesh has 1,859 wavevectors, and a listed mode's share of the heat is that of all its equivalent wavevectors together. The modes nearest Γ also stand for the longer waves that the mesh misses, so their shares, and those of the lowest frequencies, depend on the mesh.", "Tunnelling between branches is in the conductivity, and is left out of the shares of the heat and of the medians.", "An element's sites are numbered in the order in which the structure lists them.", "Wavevectors q are in the reciprocal axes of the conventional cell.", "The remaining notes are on the crystal's structure and ground state.", "The gap in r²SCAN is typically 20 to 30% too narrow, by our tests."], "structure": {"cell": {"a": 5.372, "b": 5.39, "c": 6.426, "alpha": 113.88, "beta": 114.01, "gamma": 90.69}, "sites": [["Zn", "1a", 0, 0, 0], ["Al", "1a", 0.5086, 0.491, 0.0001], ["Al", "1a", 0.7641, 0.2562, 0.5094], ["Se", "1a", 0.3849, 0.8654, 0.2738], ["S", "1a", 0.1333, 0.1308, 0.7469], ["S", "1a", 0.6261, 0.6108, 0.747], ["S", "1a", 0.875, 0.3784, 0.2555]], "relaxed_in": "r²SCAN", "starting_structure": "a calculated one from the Open Quantum Materials Database"}, "values": {"conductivity_W_per_m_K": 5.4, "conductivity_by_axis_W_per_m_K": {"a": 5.1, "b": 5.1, "c": 5.8}, "principal_conductivities_W_per_m_K": [5.0, 5.2, 6.0], "isotopically_pure_conductivity_W_per_m_K": 5.5, "conductivity_in_100_nm_grains_W_per_m_K": 3.0, "conductivity_by_axis_within_one_100_nm_grain_W_per_m_K": {"a": 2.8, "b": 2.9, "c": 3.2}, "frequency_below_which_heat_is_carried_in_100_nm_grains_cm-1": {"50%": 59, "90%": 110}, "percent_of_heat_by_the_lowest_three_branches_in_100_nm_grains": 88, "lattice_thermal_diffusivity_mm2_per_s": 2.9, "isochoric_heat_capacity_MJ_per_m3_K": 1.84, "heat_carriers": {"median_free_path_nm": 69, "median_speed_km_per_s": 3.1, "median_lifetime_ps": 20, "percent_of_heat_capacity_that_carries_half_the_heat": 0.64}, "frequency_below_which_heat_is_carried_cm-1": {"50%": 47, "90%": 83}, "percent_of_heat_by_frequency_cm-1": {"0 to 20": 11, "20 to 40": 31, "40 to 60": 27, "60 to 80": 20, "80 to 100": 5, "100 to 120": 1, "over 120": 5}, "percent_of_heat_by_branch": {"1": 39, "2": 30, "3": 25, "4": 1, "5": 1, "6": 1, "7 to 21": 4}, "modes_that_carry_the_most_heat": [{"branch": 1, "at": "q = (1/13, 0, 0)", "equivalent_wavevectors": 2, "frequency_cm-1": 14, "speed_km_per_s": 3.4, "lifetime_ps": 190, "percent_of_heat": 2.2}, {"branch": 1, "at": "q = (0, 1/13, 0)", "equivalent_wavevectors": 2, "frequency_cm-1": 14, "speed_km_per_s": 3.6, "lifetime_ps": 160, "percent_of_heat": 2.0}, {"branch": 3, "at": "q = (1/13, 0, 0)", "equivalent_wavevectors": 2, "frequency_cm-1": 27, "speed_km_per_s": 5.1, "lifetime_ps": 76, "percent_of_heat": 2.0}, {"branch": 3, "at": "q = (0, 1/13, 0)", "equivalent_wavevectors": 2, "frequency_cm-1": 27, "speed_km_per_s": 5.1, "lifetime_ps": 77, "percent_of_heat": 1.9}, {"branch": 3, "at": "q = (0, 0, 1/11)", "equivalent_wavevectors": 2, "frequency_cm-1": 29, "speed_km_per_s": 4.8, "lifetime_ps": 67, "percent_of_heat": 1.5}, {"branch": 3, "at": "q = (0, 1/13, −1/11)", "equivalent_wavevectors": 2, "frequency_cm-1": 33, "speed_km_per_s": 5.4, "lifetime_ps": 43, "percent_of_heat": 1.3}, {"branch": 3, "at": "q = (1/13, 0, −1/11)", "equivalent_wavevectors": 2, "frequency_cm-1": 32, "speed_km_per_s": 5.4, "lifetime_ps": 44, "percent_of_heat": 1.3}, {"branch": 1, "at": "q = (0, 1/13, −1/11)", "equivalent_wavevectors": 2, "frequency_cm-1": 14, "speed_km_per_s": 2.6, "lifetime_ps": 170, "percent_of_heat": 1.2}], "heat_capacity_weighted_anharmonic_linewidth_percent_of_frequency": 2.1, "cubic_forces_at_classical_thermal_displacements_percent_of_harmonic": 24, "four_phonon_percent_of_heat_carrying_phonons_scattering": 12, "tunnelling_percent_of_conductivity": 2}, "ground_state": {"method": "r²SCAN", "program": "dft", "energy_above_hull_meV_per_atom": 8, "magnetic_order": "none"}, "notes_on_the_results": {"notes": ["The direction of the lowest principal value lies 43° from a.", "The conductivity would be 14% higher without four-phonon scattering, and 1% lower in the relaxation-time approximation.", "Our own correction for the longest sound waves, which phono3py's mesh samples poorly, gives 13% of the conductivity.", "The grains' walls are taken to scatter every phonon. The conductivity in grains includes 0.12 W/(m K) of tunnelling, which was calculated again with the walls' scattering added to the modes' widths. The values by axis within one grain include tunnelling.", "By the fitted force constants, the lowest optical mode at Γ is 102 cm⁻¹, with 39% of its kinetic energy on Zn, 37% on Se and 18% on S; and the lowest mode of the waves that double the cell, at q = (0, 1/2, 1/2), is 63 cm⁻¹, with 33% of its kinetic energy on Se, 28% on Zn, 23% on S (12% on S2) and 16% on Al (10% on Al2). A mode can be low because its atoms are heavy, so these shares needn't show which atom is held most loosely.", "A separate calculation of its harmonic spectrum, by frozen waves, found no imaginary mode at its own wavevectors."]}, "run_times": {"this_property": ["Drawing of randomly displaced supercells: 2 s on 4 vCPUs (AMD EPYC).", "r²SCAN single point, 68 runs: from 6 s (35 atoms, 12 k-points) to 14 s (35 atoms, 24 k-points) on 16 vCPUs, summing to 11 min.", "r²SCAN single point, 232 runs: from 9 s (21 atoms, 12 k-points) to 25 s (35 atoms, 9 k-points) on 4 vCPUs (AMD EPYC), summing to 61 min.", "r²SCAN DFPT permittivity and Born charges with their ground state (7 atoms, 72 k-points, further k-points of its own for the field's response): 15 s on 16 vCPUs (AMD EPYC).", "phono3py and FourPhonon, phonon Boltzmann transport with three-phonon scattering and randomly sampled four-phonon processes, after a fit of force constants to given forces (7 atoms, 1,859 three-phonon q-points): 21 min on 16 vCPUs (AMD EPYC).", "Together these used 13 vCPU-hours."]}}